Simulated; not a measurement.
{"formula": "MoN", "space_group": "P6_3mc", "property": "the elastic constants, and the bulk, shear and Young's moduli, in a hybrid", "method": {"name": "small strains in a hybrid, starting from the crystal as relaxed in PBE0", "program": "dft", "run_in": "PBE0", "as_run": ["There are no elastic constants in PBE0. A strained cell's energy doesn't fit a stress that is linear in the strain, as happens near an instability. That was in r²SCAN at PBE0's lattice, where the cells are first relaxed, so none was run in PBE0."], "in_general": "The crystal is strained slightly along each independent direction, in the hybrid that relaxed it and its own magnetic order. Each cell's atoms are relaxed on a coarse k-mesh, and r²SCAN's change of stress on a fine one corrects for that, except in a magnetic or correlated insulator, or where a strain nearly closes r²SCAN's gap. The moduli are Hill's means at 0 K. The DFT code relaxes the crystal and each strained cell's atoms, and gives the stresses. Our own scripts combine them and fit the constants."}, "values": {"bulk_modulus_in_GPa": null, "shear_modulus_in_GPa": null, "Young's_modulus_in_GPa": null}, "structure": {"cell": {"a": 5.695, "c": 5.602}, "sites": [["Mo", "2a", 0, 0, 0], ["Mo", "6c", 0.485, 0.515, 0.0046], ["N", "2b", "1/3", "2/3", 0.7298], ["N", "6c", 0.1667, 0.8333, 0.2606]], "relaxed_in": "PBE0", "starting_structure": "a measured one from the Crystallography Open Database"}, "notes_on_the_results": {"notes": ["There are no elastic constants in PBE0. A strained cell's energy doesn't fit a stress that is linear in the strain, as happens near an instability. That was in r²SCAN at PBE0's lattice, where the cells are first relaxed, so none was run in PBE0."]}, "run_times": {"this_calculation": ["r²SCAN relaxation in a fixed cell for the elastic constants, 5 runs (16 atoms, 10×10×10 k-mesh): from 39 s (5 steps) to 14 min (18 steps) on 16 vCPUs, summing to 22 min."]}}